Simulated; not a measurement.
{"formula": "Cs3Cu2SnBr9", "space_group": "P-3m1", "property": "electric field gradients and quadrupole couplings", "method": {"name": "r²SCAN+rVV10", "program": "dft", "known_error": "In our tests on 74 crystals, none a known magnet or with a U, 83 quadrupole couplings lay typically 10% from the measured ones, but small ones can be far off, and in four salts with nearly degenerate d orbitals Fe's Mössbauer splittings were mostly 1.6 to 3 times too large."}, "notes": ["The gradients are for atoms at rest. Vzz is the tensor's principal value of largest size. A coupling is the size of eQVzz/h, for the isotope's tabulated quadrupole moment Q (Stone, IAEA, INDC(NDS)-0833, 2021). A site's number counts its element's sites in the structure's order.", "Spin–orbit coupling is left out, which can move the gradients at and beside Sn. In our tests it moved some heavy elements' by next to nothing, and Bi's in Bi₂Se₃ by over half.", "The gradients are those of the magnetic state, whose order, uneven filling of the orbitals or slight distortion can give a site a gradient or an asymmetry that the structure's symmetry forbids. Where it makes a site's atoms differ, the largest is given. An NQR line leaves out the hyperfine field of that order, which would split it.", "The remaining notes are on the crystal's structure and ground state.", "r²SCAN binds monovalent Cu in halides too weakly against divalent Cu and the metal, by 0.3 to 0.5 eV for each Cu atom in our tests against measurement. So it makes the real CuCl, CuBr and CuI unstable, and halides with less Cu too stable.", "Without a U, r²SCAN+rVV10 can turn an insulating oxide or halide with moments into a metal.", "r²SCAN+rVV10 can give a metal moments that are too large, or that the real one lacks, and can choose the wrong order."], "caution": "The crystal's structure or ground state is in some doubt; see the notes after the results.", "structure": {"cell": {"a": 7.514, "c": 9.227}, "sites": [["Cs", "1a", 0, 0, 0], ["Cs", "2d", "1/3", "2/3", 0.3246], ["Cu", "2d", "1/3", "2/3", 0.8571], ["Sn", "1b", 0, 0, 0.5], ["Br", "3e", 0.5, 0, 0], ["Br", "6i", 0.1716, 0.8284, 0.6707]], "relaxed_in": "r²SCAN+rVV10", "starting_structure": "a calculated one from the Alexandria database"}, "values": {"sites": {"Cs1": {"Vzz_1e21_V_per_m2": 2.26, "asymmetry": 0.0, "isotope": "133Cs", "quadrupole_coupling_size_MHz": 0.188, "highest_NQR_line_MHz": 0.04}, "Cs2": {"Vzz_1e21_V_per_m2": -0.92, "asymmetry": 0.0, "isotope": "133Cs", "quadrupole_coupling_size_MHz": 0.076, "highest_NQR_line_MHz": 0.016}, "Cu": {"Vzz_1e21_V_per_m2": 0.67, "asymmetry": 0.0, "Vzz_axis": "along c", "isotope": "63Cu", "quadrupole_coupling_size_MHz": 3.55, "highest_NQR_line_MHz": 1.78}, "Sn": {"Vzz_1e21_V_per_m2": 0.41, "asymmetry": 0.0}, "Br1": {"Vzz_1e21_V_per_m2": 32.4, "asymmetry": 0.01, "isotope": "79Br", "quadrupole_coupling_size_MHz": 242, "highest_NQR_line_MHz": 121}, "Br2": {"Vzz_1e21_V_per_m2": 38.2, "asymmetry": 0.0, "isotope": "79Br", "quadrupole_coupling_size_MHz": 285, "highest_NQR_line_MHz": 142}}}, "ground_state": {"method": "r²SCAN+rVV10", "program": "dft", "energy_above_hull_meV_per_atom": 30, "magnetic_order": "ferromagnetic", "kind_of_order_is_decided_in_this_method": false}, "notes_on_the_results": {"notes": ["By Löwdin's projections, Cu's d orbitals hold 9.70 electrons, and dxy + dx²−y² − (dxz + dyz)/2 − dz² is 0.00, with z along the axis of Vzz. These counts move charge from anions to cations, so they compare only between sites with like neighbours, and to about 0.03 electron. A positive imbalance makes Vzz more positive, but uneven p orbitals, which aren't counted, often outweigh it.", "At Cs1, Cs2, Sn, Br1 and Br2, a coarser mesh of k-points may change the gradient by up to a quarter, or by 0.04 × 10²¹ V/m² where it is small.", "The remaining notes are on the crystal's structure and ground state.", "The magnetic order is undecided, since the lowest states are too close to rank with confidence.", "The ground state's Fermi level lies about 1.2 eV below a gap of about 0.9 eV, with 2 holes between them for every 15 atoms."]}, "run_times": {"this_property": ["r²SCAN+rVV10 single point with electric field gradients, 2 runs (15 atoms, spin-polarised): 57 s (288 k-points) and 1.8 min (525 k-points) on 16 vCPUs (Intel Xeon).", "r²SCAN+rVV10 single point (15 atoms, 288 k-points, spin-polarised): 96 s on 16 vCPUs (Intel Xeon).", "Together these used 70 vCPU-minutes."]}}